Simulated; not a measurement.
{"title": "Selective deposition: a molecule's loss from a full layer of SiMe₃(OMe) [methoxytrimethylsilane] on bare Mo(110), by heat", "notation": "A star marks what is bound to the surface. Where an atom or a bond is called the face's, it may be the layer's.", "scope": "Only a few sorts of loss were searched, and “the by-product” is whatever leaves the layer. The molecule's going back as it came isn't among them. What a scission leaves on the metal wasn't followed further.", "series": [{"series": "Selective deposition: a molecule's loss from a layer of SiMe₃(OMe) [methoxytrimethylsilane] on each surface, by heat", "what_changes": "the surface"}, {"series": "Selective deposition: a molecule's loss from a layer of each inhibitor on bare Mo(110), by heat", "what_changes": "the inhibitor"}], "method": {"slab": "The slab was cut from the bulk crystal, with 4 atomic layers. The lowest 2 are held at the bulk's places. Its pattern was then repeated in a wider cell. It carries a layer of SiC₄H₁₁O from SiMe₃(OMe), held by C–Mo and O–Mo bonds (SiMe₃(OMe) → SiC₄H₁₁O* + ½ H₂), with 4 in the cell, or 2.6 per nm². Learned potentials proposed that packing, and it's full by our own criterion. For each sort of loss up to three molecules were tried, from the half that the potential finds better held (or the nearest pairs, for a disulfide), and the easiest is given. A weaker one may go sooner, and the last ones later. For this record DFT relaxed all but the 44 held atoms of the slab's 156 (Mo₈₈Si₄C₁₆H₄₄O₄), in a periodic cell of 12.96 by 13.34 Å at 117° (1.54 nm²) that is 27.5 Å high.", "dft": "Plane-wave PAW DFT, with a cutoff of 540 eV (around which the plane waves fade out), a 2×2 mesh of k-points shifted from Γ by 0.5 and 0.5 of a step, Gaussian smearing of 0.2 eV and a dipole correction. Structures were converged on r²SCAN+rVV10's own forces, to 0.03 eV/Å unless a doubt says otherwise, by our optimiser, in which a learned potential only chooses the next point. Each energy is then a single point with a search for lower electronic states, magnetic ones included. The values in optB88-vdW, rev-vdW-DF2 and RPBE are such single points on r²SCAN+rVV10's structures, and not those methods' own minima or saddles. RPBE has no dispersion term, so can put a state that dispersion binds, as it does a large adsorbed molecule, far too high.", "search_for_reactions": "The sorts of reaction were chosen by rule, from the molecule's groups and the face's sites. Each was searched with the potential PET-MAD (PET-MAD-S 1.6, learned from r²SCAN without spin), with D3(BJ) added, from many conformers at a few sites of each kind, by climbing from half-made bonds and by driving them. DFT followed the likeliest paths of the likeliest sorts, going by their tops and by how firmly their products are held. A product is its own path's, and a lower one may lie at another site. A saddle has a negative curvature in DFT, and was followed down on both sides. No barrier was searched for between the layer and a path's own start. A lower path, or another reaction altogether, may exist.", "warnings": "The optimiser's points go through the program's interface for dynamics, which can warn of a trajectory's energy whenever the search jumps to an unrelated structure. A real change of electronic state at a given structure shows against its single point, and is then listed as a doubt.", "states": "All of these are r²SCAN+rVV10's, unless a key names another method. An atom's number is its place in the cell, and a bonded neighbour is any atom within about 1.3 times the sum of the covalent radii, which at a saddle can be a mere contact. Energies count from the surface before the step, with any arriving gas far away. An imaginary wavenumber is from DFT's curvature along a direction that the optimiser's model gave, so its size is a lower limit. The dipole is the whole cell's, and is positive where its positive end is on top. Lists of vibrations hold the other atoms still, and so can give a smaller imaginary one. Positions are those of the molecule and the atoms that hold it, with the vacuum along +z."}, "known_errors": ["This method's transition states missed our check against measurements: r²SCAN+rVV10 put 18 of 19, mostly of small molecules on silicon and metals, lower against the gas than experiments do, and was off by 0.38 eV on average (76% of their mean size, or 3.7 decades in a rate at 250 °C), and rev-vdW-DF2 by 0.30 eV (59%). A second check judged r²SCAN+rVV10's mean errors by pass marks that we fixed beforehand. Its measurements are mostly of small molecules, and its desorptions mostly of weakly bound ones, near 200 K. The 55 free-energy barriers to desorption from metals were 22% off, mostly too high, which passes, but is no better than guessing one value for all (rev-vdW-DF2 was 30% off, mostly too low, and misses). Without Au and Ag r²SCAN+rVV10's error is 32%, which would miss. The 31 on bare oxides and graphite were 18% off, which passes (rev-vdW-DF2 was 29% off, and misses). The 20 prefactors of desorption were 1.5 decades off, mostly too high, which only just passes, but is no better than guessing one value for all. The 16 free-energy barriers to a first reaction on metals were 26% off, mostly too low, which misses (rev-vdW-DF2 was 26% off, mostly too low, and misses). The 14 free-energy barriers to a layer's decomposition on metals were 51% off, mostly too high, which misses, and is no better than guessing one value for all (rev-vdW-DF2 was 50% off, and misses). The worst was four times too high, in a perfect layer that left its fragments no free site, and 3 more layers gave no value. The 10 chances that a precursor reacts at a collision were 4.2 decades off, too high in 8, which misses, and is no better than guessing one value for all (rev-vdW-DF2 was 4.0 decades off, too high in 8, and misses). About half of those references are our estimates from the dose that saturates a face, whereas the calculation is for its best site. The 12 chances that H₂ or CH₄ reacts at a collision with a metal were 1.6 decades off, too high in 12, which passes (rev-vdW-DF2 was 1.0 decades off, too high in 10, and passes). The 43 full layers' densities were 27% off, which misses. On metals the outcome was right for 42 of 43 molecules that react on heating, and 18 of 27 that leave whole, which misses. Another 5 of its slowest cases hadn't ended. No rate was checked for a precursor of Mo, Ru or Hf, on a native oxide, or for any precursor on a layer.", "Outside the rates, energies are electronic ones, extrapolated to no smearing, with no zero-point, thermal or entropy terms and no spin–orbit coupling. They hold for this slab and coverage, and the slab's size wasn't varied for this case.", "The layer is one small, perfect patch, and its neighbours' rearranging adds noise to every energy. A molecule beside a gap, a step or an earlier loss may go much sooner. One that has made further bonds to the face or to its neighbours, which this layer leaves out, may go much later.", "These are calculated steps on ideal slabs, and no forecast of whether or where a film grows, even where the methods agree. A rule that we built on such steps called 22 of 50 published cases of selective deposition rightly (44%), where always saying “no selectivity” gets 25."], "doubts": ["Only the scission of one of each molecule's Si–C bonds was searched. Its other bonds may part far sooner.", "Some of these results are doubtful; see the notes after them."], "reactions": [{"sort": "Si–C scission", "equation": "C₄H₁₁OSi* → CH₃* + C₃H₈OSi*", "reacting_bonds": {"where_the_path's_search_began": "with the C brought to a Mo atom bonded to ten Mo, for the second molecule that was tried", "bonds_to_break": ["Si106–C111"], "pairs_that_the_search_drew_together": ["C111–Mo72", "Si106–Mo72"], "bonds_free_to_break_or_stay": ["O120–Mo78"]}, "outcome": "One saddle was found on the path.", "doubts": ["Some of these results are doubtful; see the notes after them."], "values": [{"quantity": "energy of the highest saddle, from the surface before it", "eV": {"optB88-vdW": 0.93, "rev-vdW-DF2": 0.72, "RPBE": 1.27}}, {"quantity": "reaction energy with all the products on the surface, from the surface before it", "eV": {"r²SCAN+rVV10": 0.06, "optB88-vdW": 0.29, "rev-vdW-DF2": 0.07, "RPBE": 0.59}, "agreement": "The slab's 3 methods with dispersion agree on the sign, and span 0.23 eV, about a value near zero. RPBE, without dispersion, has the same sign as r²SCAN+rVV10."}], "states": [{"state": "the path's start", "is": "a minimum", "energy_eV": 0.33, "lengths_Å": {"Si106–C111": 1.91, "C111–Mo72": 3.71, "Si106–Mo72": 2.64, "O120–Mo78": 2.2}, "other_bonds_since_the_reactants": "Mo73–Si106, Mo73–C107, Mo73–H109 and Mo77–O120 formed, and Si106–O120 parted"}, {"state": "the saddle", "is": "a saddle", "lengths_Å": {"Si106–C111": 2.13, "C111–Mo72": 2.51, "Si106–Mo72": 2.47, "O120–Mo78": 2.27}, "imaginary_wavenumber_per_cm": 202, "bonded_neighbours_Å": {"Mo72": "Si106 2.47, C111 2.51, 10 Mo at 2.68 to 3.20", "Mo78": "O120 2.27, 10 Mo at 2.66 to 3.22", "Si106": "C115 1.89, C107 1.91, C111 2.13, Mo72 2.47, Mo77 2.84, Mo73 2.90", "C111": "H114 1.09, H112 1.10, H113 1.11, Si106 2.13, Mo72 2.51", "O120": "C119 1.41, Mo77 2.19, Mo78 2.27"}, "bader_charges_e": {"Mo72": 0.13, "Mo78": 0.18, "Si106": 1.81, "C111": -0.58, "O120": -1.17}, "work_function_eV": 2.81, "dipole_e_Å": 1.74, "other_bonds_since_the_reactants": "Mo68–H113, Mo73–Si106, Mo77–Si106 and Mo77–O120 formed, and Si106–O120 parted"}, {"state": "the path's end", "is": "a minimum", "energy_eV": 0.06, "lengths_Å": {"Si106–C111": 3.28, "C111–Mo72": 2.31, "Si106–Mo72": 2.83, "O120–Mo78": 2.32}, "bonded_neighbours_Å": {"Mo72": "C111 2.31, 10 Mo at 2.68 to 3.24, Si106 2.83", "Mo78": "O120 2.32, 10 Mo at 2.66 to 3.22", "Si106": "O120 1.77, C115 1.89, C107 1.91, Mo73 2.64, Mo77 2.80, Mo72 2.83", "C111": "H112 1.10, H114 1.10, H113 1.13, Mo72 2.31, Mo68 2.38", "O120": "C119 1.47, Si106 1.77, Mo78 2.32"}, "bader_charges_e": {"Mo72": 0.33, "Mo78": 0.2, "Si106": 1.83, "C111": -0.46, "O120": -1.32}, "work_function_eV": 2.83, "dipole_e_Å": 1.72, "other_bonds_since_the_reactants": "Mo68–C111, Mo68–H113, Mo73–Si106, Mo73–C107 and Mo77–Si106 formed"}], "vibrations_at_its_top": {"method": "r²SCAN+rVV10, harmonic, with imaginary wavenumbers written as negative", "moving_atoms": "CH5OSi", "zero_point_energy_less_the_reactants_eV": -0.09, "wavenumbers_per_cm": [3149, 2969, 2737, 2603, 2490, 1436, 1359, 1207, 1150, 1067, 1035, 1019, 658, 649, 624, 506, 447, 440, 391, 293, 274, 218, 198, -173]}, "positions_Å": {"the saddle": "Mo72 1.52 10.74 12.74; Mo73 1.17 8.03 12.59; Mo77 -1.12 10.24 12.72; Mo78 -1.60 7.54 12.65; Si106 0.69 9.76 14.85; C107 1.09 7.97 15.38; C111 2.54 10.81 15.03; H112 2.69 10.11 15.87; H113 3.57 10.76 14.62; H114 2.39 11.79 15.47; C115 0.09 10.46 16.51; C119 -2.45 9.86 14.47; O120 -1.40 8.92 14.44", "the path's end": "Mo68 4.14 11.34 12.64; Mo72 1.50 10.70 12.77; Mo73 1.16 8.04 12.62; Mo77 -1.22 10.37 12.64; Mo78 -1.59 7.52 12.68; Si106 0.17 9.21 14.78; C107 1.04 7.57 15.26; C111 2.84 11.11 14.61; H112 2.93 10.23 15.26; H113 3.87 11.57 14.66; H114 2.24 11.86 15.13; C115 0.23 10.11 16.44; C119 -2.33 9.74 14.48; O120 -1.48 8.57 14.74"}, "notes_on_the_results": {"doubts": ["By the path's start, Si106–O120 parted too. The energies include that."]}}], "rates": {"about": "Rates are by transition-state theory, from each named method's energies on r²SCAN+rVV10's structures, with a value for each temperature. The spread is the range of the methods' logarithms. rev-vdW-DF2 and optB88-vdW are close kin, so their agreement shows little. Gases are ideal, with their translation, rigid rotation, symmetry number and spin. Calculated vibrations are r²SCAN+rVV10's harmonic ones, of the whole molecule and of the surface's light atoms that it engages. A small imaginary one counts as real, and any under 50 cm⁻¹ is raised to that. Estimated vibrations come from a rule of ours, which turns a gas's rigid motions into soft vibrations and is fitted to calculated ones, so their prefactors are only typical ones. On 919 calculated states, most of them outside that fit, it misses the free energy's thermal part by 12% on average (about 13-fold in a rate at 280 °C), and by far more with bulky ligands, so it's shifted to match a like calculated state where there is one. “At once” marks a constant over kT/h, about 10¹³ s⁻¹, where this theory fails and no spread is given. A reaction's rate is how fast an unreacted site is converted for good, if that were its only reaction. A product can fall back until its by-product leaves, or until a further step uses it up, which is assumed to take a second. Only the time that a site spends unreacted is counted, so a rate can exceed that step's. Tunnelling, other conformers and a weakly bound molecule's free gliding are left out, so the spread isn't the whole error. These are single steps on an ideal face, and not rates of growth.", "celsius": [150, 250, 350, 450], "reactions": [{"equation": "C₄H₁₁OSi* → CH₃* + C₃H₈OSi*", "note": "By r²SCAN+rVV10 at 150 °C its product mostly falls back, so its rate rests on the assumed further step, and would be higher if that is quicker, as when its parts move apart on the metal or one of them desorbs.", "vibrations": "calculated and estimated", "over_its_transition_state": {"log10_prefactor_per_second_at_250_C": 12.9, "arrhenius_activation_energy_eV_at_250_C": {"r²SCAN+rVV10": 0.68, "rev-vdW-DF2": 0.66, "optB88-vdW": 0.87}, "log10_rate_constant_per_second": {"rev-vdW-DF2": [5.1, 6.6, 8.3], "optB88-vdW": [2.6, 4.5, 5.9, 6.9]}}, "log10_reverse_rate_constant_per_second": {"rev-vdW-DF2": [5.2, 6.8, 7.9, 8.7], "optB88-vdW": [5.4, 6.9, 8.0, 8.7]}, "log10_rate_of_first_reaching_its_product_per_site_per_second": {"rev-vdW-DF2": [5.1, 6.6, 8.3], "optB88-vdW": [2.6, 4.5, 5.9, 6.9]}, "log10_rate_per_site_per_second": {"r²SCAN+rVV10": [0.0, -0.1, -0.2, -0.2], "rev-vdW-DF2": [-0.2, -0.2, -0.3, -0.3], "optB88-vdW": [-2.8, -2.4, -2.1, -1.9], "spread": [2.8, 2.3, 1.9, 1.7]}}]}, "notes_on_the_results": {"doubts": ["In C₄H₁₁OSi* → CH₃* + C₃H₈OSi* nothing was followed to the gas. Its products lie where the path ended, which may be far above their lowest places. So the molecule may decompose nearly as fast as it crosses that top."]}, "run_times": ["r²SCAN+rVV10 relaxation, with the learned potential PET-MAD choosing the steps, 2 runs (156 atoms): 289 to 422 s each on 16 vCPUs (AMD EPYC).", "r²SCAN+rVV10 single point, with a search for lower electronic states, 5 runs (156 atoms): 1,210 to 2,316 s each on 16 vCPUs (AMD EPYC, Intel Xeon).", "search for the step's paths with the learned potential PET-MAD and D3(BJ) (156 atoms): 3,491 s on 32 vCPUs (Intel Xeon).", "r²SCAN+rVV10 search for saddles and their ends in the DFT code, with the learned potential PET-MAD choosing the steps (156 atoms): 8,135 s on 16 vCPUs (AMD EPYC).", "rev-vdW-DF2 single point, with a search for lower electronic states (156 atoms): 660 s on 16 vCPUs (AMD EPYC).", "optB88-vdW single point, with a search for lower electronic states (156 atoms): 623 s on 16 vCPUs (AMD EPYC).", "RPBE single point, with a search for lower electronic states (156 atoms): 567 s on 16 vCPUs (AMD EPYC).", "rev-vdW-DF2 single points on 2 structures in the DFT code, with a search for lower electronic states (156 atoms): 1,043 s on 16 vCPUs (AMD EPYC).", "optB88-vdW single points on 2 structures in the DFT code, with a search for lower electronic states (156 atoms): 1,616 s on 16 vCPUs (Intel Xeon).", "RPBE single points on 2 structures in the DFT code, with a search for lower electronic states (156 atoms): 1,098 s on 16 vCPUs (AMD EPYC).", "r²SCAN+rVV10 force constants by finite differences in the DFT code, 4 runs (156 atoms): 1,855 to 3,599 s each on 16 vCPUs (Intel Xeon)."]}